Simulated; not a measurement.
{"formula": "Tl2GeIBr3", "space_group": "I4mm", "property": "band gap", "method": {"name": "HSE06, without phonons or spin–orbit coupling, but for the values that name the coupling", "program": "dft", "known_error": "In our tests on 150 semiconductors to which it gave 1 to 4 eV, HSE06 missed the measured gap by 0.3 eV on average, and was up to about 1 eV too narrow in ionic ones."}, "notes": ["The change that spin–orbit coupling makes to the gap is from HSE06 made self-consistent with it.", "If this is a halide perovskite, its gap with the coupling is far too narrow: in our tests by 0.5 eV with germanium, and in static cubic cells by 1.1 to 2.1 with tin and 1.5 with lead.", "Coordinates of k are in the reciprocal axes of the conventional cell."], "structure": {"cell": {"a": 5.364, "c": 16.951}, "sites": [["Tl", "2a", 0, 0, 0], ["Tl", "2a", 0, 0, 0.2738], ["Ge", "2a", 0, 0, 0.6224], ["I", "2a", 0, 0, 0.8052], ["Br", "2a", 0, 0, 0.4645], ["Br", "4b", 0, 0.5, 0.129]], "relaxed_in": "r²SCAN+rVV10", "starting_structure": "a calculated one from the Open Quantum Materials Database"}, "values": {"band_gap_eV": 1.45, "gap_type": "direct", "valence_top_at": "zone-boundary point k = (0.5, 0.5, 0)", "conduction_bottom_at": "zone-boundary point k = (0.5, 0.5, 0)", "least_direct_gap_eV": 1.45, "band_gap_with_spin_orbit_eV": 1.37, "least_direct_gap_with_spin_orbit_eV": 1.37}, "ground_state": {"method": "r²SCAN+rVV10", "program": "dft", "energy_above_hull_meV_per_atom": 45, "band_gap_eV": 1.1, "band_gap_with_spin_orbit_eV": 1.04, "magnetic_order": "none"}, "run_times": {"this_property": ["HSE06 single point with band energies, 2 runs (7 atoms): 10 s (3×3×3 k-mesh, bands at 1 k-point) and 23 s (75 k-points, bands at 2 k-points) on 16 vCPUs (Intel Xeon).", "HSE06+SOC single point with band energies (7 atoms, 3×3×3 k-mesh, bands at 1 k-point): 86 s on 16 vCPUs (Intel Xeon).", "Together these used 32 vCPU-minutes."]}}